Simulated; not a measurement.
{"material": "amorphous SrTiO₃ on monolayer WS₂", "family": "amorphous insulators on monolayer channels", "design": {"channel": "WS2", "host": "Ti", "guest": "Sr", "share": 0.5, "nitrogen": 0}, "what": "one periodic stack of amorphous SrTiO₃ and monolayer WS₂, with two interfaces", "formula": "Sr23Ti23W12H8O73S24", "method": "A stack is periodic, with one perfect trigonal prismatic sheet of 12 formula units between the two faces of a film of the insulator. The film was melted and quenched alone by the learned potential PET-MAD, with every mass set to 25 u, and four hydrogens on each face, which extra anions balance (two H₂O in an oxide). Restraints kept it within 21 Å, the anions apart, and each hydrogen on an anion near its face. That potential, with D3's dispersion, laid the sheet on the film and set the stack's height. Then r²SCAN+rVV10 relaxed its atoms for up to about eight steps at Γ, and r²SCAN at one other k-point lined up the sheet and the film's middle by the potentials at their atoms. The insulator's edges are medians over 6 cells of the glass alone, which PET-MAD quenched and r²SCAN relaxed. They are from PBE0 with 1/ε∞ of exact exchange, in one snapshot of PET-MAD's zero-point and 300 K vibrations. The sheet is cut from the 2H crystal, as r²SCAN+rVV10 relaxes that. Its edges are the free sheet's in HSE06, each moved as spin–orbit coupling moves r²SCAN's. The code is our DFT code, but for the crystal, the spin–orbit shifts and the glass's ε∞, which are VASP's.", "check_against_measurements": {"summary": "This method failed its check, against 20 barriers for holes by photoemission on MoS₂ and WS₂ of one or more layers. A change of insulator was 1.31 eV off (root mean square), where 0.5 was allowed and predicting no change gives 1.28. The values were 1.0 eV off, and the worst, one each of TiO₂ and ZnO, 2.5 eV. Three changes of channel on silica were 0.95 eV off, against 0.57. Six conduction edges by internal photoemission were from 0.4 eV too low to 1.4 eV too high. These figures are from before hydrogen was tethered to the anions in the melt. The channel's gap, which the barrier for electrons subtracts, is unchecked, as are the density, the permittivity and the bonds.", "properties": {}}, "caveats": ["The barriers rest on the dipoles of the film's faces, which the potential and the assumed amount of hydrogen set, and the standard errors leave that out. The potential feels no long-range field, and nothing keeps a film unpolarised. So a stack's barriers are for the film's middle, between faces whose own can differ by 2 eV. An insulator that is grown on a sheet may meet it quite differently, and its screening of the sheet's gap isn't included.", "A stack has a gap if r²SCAN gives it over 0.3 eV at its one k-point. The others are averaged in, and the mean is unsound if they are the majority.", "By our own rule, a cell is partly crystallised if its cations' strongest Bragg peak is over half a perfect crystal's. Glassy ones have 0.15 to 0.4 of it, and some lie between.", "The hybrid's gaps of these glasses can miss those of real films by about 2 eV either way. Silica's is 9.9 eV against a measured 8.9 (Afanas'ev and Stesmans, 2000).", "The quick quench leaves defects in some films, such as molecules of water, or silicon with under four anions."], "this_stack": {"electron_barrier_ev": 2.947, "hole_barrier_ev": 0.711, "r2scan_gap_at_one_k_point_ev": 1.094}, "mean_of_all_stacks": {"electron_barrier_ev": 2.744, "hole_barrier_ev": 0.913, "percent_with_a_gap": 100.0}, "partly_crystallised": false, "strongest_bragg_peak_of_the_cations": 0.209, "closest_pair_across_without_hydrogen": {"atoms": "S–O", "angstrom": 3.02}, "hydrogens_on_no_anion": 0, "oxygens_with_two_or_more_hydrogens": 0, "quench_ps": 15.3, "structure_from_learned_potential": {"lattice_angstrom": [[10.97, 0.0, 0.0], [-5.485, 9.5, 0.0], [0.0, 0.0, 25.335]], "sites_fractional": [["W", 0.1502, 0.6675, 0.0648], ["S", 0.8174, 0.3345, 0.0044], ["S", 0.8177, 0.3364, 0.127], ["W", 0.3173, 0.0019, 0.0661], ["S", 0.9831, 0.6696, 0.0041], ["S", 0.9841, 0.6683, 0.1266], ["W", 0.1511, 0.1693, 0.0668], ["S", 0.8179, 0.8369, 0.0059], ["S", 0.8176, 0.8354, 0.1293], ["W", 0.3179, 0.5022, 0.0657], ["S", 0.984, 0.1674, 0.0053], ["S", 0.9852, 0.1707, 0.129], ["W", 0.4854, 0.8352, 0.066], ["S", 0.1506, 0.501, 0.0036], ["S", 0.151, 0.5022, 0.1269], ["W", 0.4838, 0.335, 0.0667], ["S", 0.15, 0.0018, 0.005], ["S", 0.1516, 0.0019, 0.1283], ["W", 0.6515, 0.6696, 0.0673], ["S", 0.318, 0.3346, 0.0044], ["S", 0.3183, 0.3369, 0.1281], ["W", 0.8186, 0.0025, 0.0677], ["S", 0.4865, 0.6691, 0.0047], ["S", 0.4833, 0.6689, 0.1282], ["W", 0.6507, 0.1685, 0.0665], ["S", 0.3183, 0.8357, 0.0039], ["S", 0.3172, 0.8343, 0.126], ["W", 0.8172, 0.502, 0.0656], ["S", 0.4839, 0.168, 0.0053], ["S", 0.4841, 0.1685, 0.128], ["W", 0.9835, 0.8358, 0.0669], ["S", 0.6499, 0.5019, 0.0054], ["S", 0.6515, 0.5021, 0.1283], ["W", 0.9848, 0.3351, 0.0659], ["S", 0.6536, 0.0034, 0.0057], ["S", 0.6501, 0.0022, 0.1286], ["O", 0.514, 0.8889, 0.3394], ["O", 0.7273, 0.4946, 0.4018], ["Ti", 0.5755, 0.3395, 0.5816], ["O", 0.6769, 0.4168, 0.5019], ["O", 0.166, 0.3244, 0.8252], ["Sr", 0.673, 0.1249, 0.2786], ["O", 0.5196, 0.8044, 0.6668], ["Sr", 0.5053, 0.5614, 0.5104], ["Sr", 0.4938, 0.2289, 0.4489], ["O", 0.3953, 0.0277, 0.8206], ["O", 0.8689, 0.0662, 0.4408], ["Sr", 0.6372, 0.8413, 0.4066], ["Ti", 0.1336, 0.688, 0.3856], ["O", 0.7169, 0.3908, 0.3064], ["Ti", 0.7824, 0.1741, 0.4316], ["O", 0.1208, 0.9375, 0.5605], ["Ti", 0.7937, 0.8365, 0.2811], ["O", 0.5313, 0.6488, 0.7541], ["O", 0.325, 0.9809, 0.6973], ["O", 0.7793, 0.103, 0.6249], ["O", 0.0509, 0.9009, 0.7291], ["O", 0.6092, 0.5158, 0.589], ["Ti", 0.8217, 0.4157, 0.363], ["Ti", 0.7365, 0.3342, 0.7368], ["O", 0.2553, 0.253, 0.5968], ["O", 0.1129, 0.3014, 0.4012], ["Ti", 0.2169, 0.1156, 0.5436], ["Ti", 0.0386, 0.8589, 0.804], ["Sr", 0.5361, 0.5012, 0.6834], ["O", 0.9939, 0.3762, 0.5551], ["O", 0.4365, 0.9733, 0.2398], ["O", 0.4254, 0.1179, 0.3515], ["O", 0.071, 0.3155, 0.64], ["O", 0.7877, 0.7972, 0.353], ["O", 0.0896, 0.0319, 0.8324], ["Sr", 0.7476, 0.9887, 0.7144], ["O", 0.0512, 0.1611, 0.5358], ["O", 0.6236, 0.1393, 0.7201], ["O", 0.4731, 0.4685, 0.8363], ["O", 0.8754, 0.3708, 0.6811], ["O", 0.2517, 0.6896, 0.6997], ["O", 0.863, 0.3777, 0.4428], ["Sr", 0.7957, 0.001, 0.5412], ["O", 0.238, 0.8198, 0.3343], ["O", 0.009, 0.713, 0.4283], ["Sr", 0.3904, 0.7241, 0.2686], ["O", 0.5738, 0.7826, 0.5531], ["O", 0.3569, 0.8326, 0.583], ["Ti", 0.4335, 0.1117, 0.757], ["O", 0.748, 0.1774, 0.5057], ["O", 0.3946, 0.3182, 0.2745], ["O", 0.0485, 0.7679, 0.8696], ["Sr", 0.5146, 0.0513, 0.6335], ["O", 0.936, 0.5831, 0.5213], ["Sr", 0.1876, 0.767, 0.5147], ["O", 0.4176, 0.187, 0.5412], ["O", 0.2494, 0.3922, 0.4955], ["O", 0.5281, 0.8811, 0.89], ["Ti", 0.1182, 0.2335, 0.4663], ["O", 0.3038, 0.8654, 0.4312], ["Sr", 0.289, 0.7866, 0.8529], ["Ti", 0.3419, 0.4666, 0.7931], ["Ti", 0.1691, 0.3569, 0.5781], ["Ti", 0.0151, 0.1447, 0.8097], ["O", 0.2048, 0.5881, 0.4136], ["O", 0.6069, 0.2905, 0.8925], ["O", 0.5277, 0.8859, 0.7754], ["Ti", 0.8885, 0.2901, 0.6228], ["Ti", 0.8405, 0.3741, 0.5193], ["Ti", 0.8742, 0.7178, 0.7137], ["Ti", 0.4298, 0.7331, 0.7382], ["O", 0.5931, 0.0649, 0.4201], ["O", 0.9923, 0.5549, 0.3397], ["O", 0.1593, 0.686, 0.2319], ["O", 0.5832, 0.2894, 0.783], ["O", 0.1366, 0.7639, 0.7778], ["O", 0.8531, 0.356, 0.7881], ["O", 0.9217, 0.7878, 0.255], ["Ti", 0.3275, 0.2092, 0.3363], ["O", 0.7446, 0.3279, 0.5869], ["O", 0.9093, 0.3209, 0.2438], ["O", 0.4708, 0.5993, 0.4145], ["O", 0.782, 0.721, 0.483], ["O", 0.7815, 0.7654, 0.6703], ["Sr", 0.9052, 0.5493, 0.2447], ["Sr", 0.1833, 0.157, 0.6888], ["O", 0.3228, 0.1837, 0.7616], ["Ti", 0.8227, 0.5899, 0.4639], ["Sr", 0.1781, 0.9145, 0.2563], ["O", 0.8333, 0.0531, 0.8294], ["O", 0.2929, 0.4924, 0.3219], ["O", 0.83, 0.0168, 0.2767], ["Sr", 0.0841, 0.4377, 0.7346], ["O", 0.3021, 0.4109, 0.7246], ["O", 0.1455, 0.0841, 0.3286], ["O", 0.9946, 0.1518, 0.7403], ["Sr", 0.6544, 0.1229, 0.842], ["Sr", 0.5906, 0.5369, 0.3344], ["O", 0.1974, 0.1183, 0.4659], ["O", 0.6134, 0.7087, 0.2649], ["O", 0.2994, 0.6117, 0.796], ["Sr", 0.7238, 0.5057, 0.8351], ["Ti", 0.4359, 0.7339, 0.6019], ["O", 0.5156, 0.277, 0.6457], ["Sr", 0.6563, 0.786, 0.8391], ["Sr", 0.8703, 0.7045, 0.5884], ["Sr", 0.3542, 0.2171, 0.8585], ["O", 0.319, 0.5389, 0.5883], ["Ti", 0.2905, 0.4825, 0.3913], ["Sr", 0.9988, 0.9247, 0.4034], ["O", 0.3773, 0.3331, 0.3884], ["O", 0.8189, 0.2397, 0.3588], ["O", 0.7682, 0.6935, 0.8969], ["Sr", 0.0221, 0.2406, 0.3098], ["Ti", 0.1734, 0.8021, 0.7069], ["O", 0.8511, 0.7527, 0.7901], ["O", 0.0047, 0.7035, 0.6668], ["O", 0.7561, 0.5231, 0.725], ["Ti", 0.4113, 0.9482, 0.3739], ["H", 0.4437, 0.9894, 0.2024], ["H", 0.3556, 0.3795, 0.2694], ["H", 0.1683, 0.6721, 0.195], ["H", 0.9315, 0.2962, 0.2101], ["H", 0.7296, 0.6642, 0.9316], ["H", 0.627, 0.3044, 0.9295], ["H", 0.9744, 0.7597, 0.8933], ["H", 0.542, 0.8833, 0.9275]]}, "structure_after_r2scan": {"lattice_angstrom": [[10.97, 0.0, 0.0], [-5.485, 9.5, 0.0], [0.0, 0.0, 25.335]], "sites_fractional": [["W", 0.1256, 0.6728, 0.0643], ["S", 0.7924, 0.3399, 0.0038], ["S", 0.7929, 0.3406, 0.1273], ["W", 0.2923, 0.0065, 0.0653], ["S", 0.9578, 0.6735, 0.0031], ["S", 0.9604, 0.6735, 0.1269], ["W", 0.1264, 0.1737, 0.0658], ["S", 0.7925, 0.8405, 0.0038], ["S", 0.7935, 0.84, 0.1288], ["W", 0.2934, 0.5067, 0.0651], ["S", 0.9594, 0.1721, 0.0036], ["S", 0.9602, 0.1738, 0.1277], ["W", 0.4598, 0.8402, 0.0653], ["S", 0.126, 0.5055, 0.0027], ["S", 0.1258, 0.5056, 0.1261], ["W", 0.4587, 0.3394, 0.0665], ["S", 0.1252, 0.0066, 0.0035], ["S", 0.126, 0.0063, 0.1277], ["W", 0.6271, 0.6745, 0.0664], ["S", 0.2933, 0.3393, 0.0036], ["S", 0.2924, 0.3407, 0.128], ["W", 0.7938, 0.0063, 0.0664], ["S", 0.4611, 0.6737, 0.0037], ["S", 0.4587, 0.6737, 0.1278], ["W", 0.6253, 0.1739, 0.066], ["S", 0.2934, 0.8404, 0.0027], ["S", 0.2918, 0.8394, 0.1261], ["W", 0.7926, 0.507, 0.0655], ["S", 0.4582, 0.1733, 0.0041], ["S", 0.458, 0.1723, 0.1282], ["W", 0.9583, 0.8398, 0.0657], ["S", 0.6244, 0.5057, 0.0048], ["S", 0.6265, 0.507, 0.1284], ["W", 0.959, 0.3391, 0.0651], ["S", 0.6285, 0.0089, 0.0047], ["S", 0.6267, 0.0069, 0.1277], ["O", 0.5285, 0.8773, 0.3434], ["O", 0.7432, 0.5014, 0.4009], ["Ti", 0.5814, 0.3398, 0.5827], ["O", 0.6865, 0.4244, 0.5017], ["O", 0.1702, 0.3244, 0.827], ["Sr", 0.6833, 0.125, 0.2838], ["O", 0.5216, 0.8009, 0.6658], ["Sr", 0.5074, 0.5502, 0.5108], ["Sr", 0.5118, 0.2307, 0.4489], ["O", 0.3951, 0.0267, 0.8177], ["O", 0.8912, 0.0788, 0.4448], ["Sr", 0.654, 0.8345, 0.4135], ["Ti", 0.151, 0.6879, 0.3874], ["O", 0.7288, 0.3871, 0.3077], ["Ti", 0.7958, 0.1783, 0.4328], ["O", 0.1333, 0.9423, 0.5638], ["Ti", 0.8066, 0.8393, 0.2807], ["O", 0.5302, 0.6443, 0.7545], ["O", 0.3271, 0.9773, 0.6966], ["O", 0.7824, 0.1039, 0.6255], ["O", 0.0537, 0.9028, 0.7301], ["O", 0.6127, 0.5148, 0.5914], ["Ti", 0.8369, 0.4189, 0.3646], ["Ti", 0.7381, 0.3347, 0.7367], ["O", 0.2652, 0.2593, 0.5982], ["O", 0.1308, 0.2899, 0.399], ["Ti", 0.2234, 0.1194, 0.5451], ["Ti", 0.0398, 0.8592, 0.804], ["Sr", 0.5329, 0.4908, 0.6857], ["O", 0.9992, 0.3756, 0.555], ["O", 0.45, 0.9684, 0.2405], ["O", 0.4427, 0.11, 0.35], ["O", 0.0757, 0.3163, 0.6404], ["O", 0.8014, 0.804, 0.3528], ["O", 0.094, 0.0335, 0.8325], ["Sr", 0.7503, 0.9845, 0.7124], ["O", 0.0576, 0.1583, 0.5394], ["O", 0.6258, 0.1382, 0.7213], ["O", 0.4777, 0.4719, 0.8375], ["O", 0.8781, 0.3706, 0.6817], ["O", 0.2523, 0.6891, 0.7008], ["O", 0.8726, 0.381, 0.4432], ["Sr", 0.8016, 0.006, 0.5425], ["O", 0.2554, 0.8161, 0.3352], ["O", 0.0251, 0.7158, 0.4294], ["Sr", 0.4013, 0.7178, 0.2732], ["O", 0.5892, 0.7781, 0.5518], ["O", 0.3762, 0.8378, 0.5793], ["Ti", 0.4357, 0.1124, 0.754], ["O", 0.7517, 0.1809, 0.5053], ["O", 0.4222, 0.3177, 0.2719], ["O", 0.0524, 0.7704, 0.8715], ["Sr", 0.5178, 0.0476, 0.6342], ["O", 0.9443, 0.5872, 0.5227], ["Sr", 0.1935, 0.7736, 0.5172], ["O", 0.426, 0.1964, 0.5398], ["O", 0.248, 0.3842, 0.4959], ["O", 0.5245, 0.8779, 0.8894], ["Ti", 0.1152, 0.2231, 0.4665], ["O", 0.316, 0.8525, 0.4324], ["Sr", 0.2892, 0.7881, 0.8504], ["Ti", 0.3453, 0.4703, 0.7942], ["Ti", 0.1739, 0.3569, 0.5777], ["Ti", 0.016, 0.1454, 0.8126], ["O", 0.2143, 0.575, 0.4088], ["O", 0.6062, 0.2864, 0.8921], ["O", 0.5349, 0.8845, 0.7744], ["Ti", 0.8948, 0.2916, 0.6236], ["Ti", 0.8483, 0.3799, 0.5205], ["Ti", 0.8762, 0.7191, 0.7144], ["Ti", 0.4323, 0.7318, 0.7371], ["O", 0.6069, 0.0626, 0.4196], ["O", 0.0041, 0.5598, 0.34], ["O", 0.1709, 0.6806, 0.2325], ["O", 0.5835, 0.2913, 0.782], ["O", 0.1285, 0.7557, 0.7777], ["O", 0.8527, 0.3582, 0.7892], ["O", 0.9352, 0.7889, 0.2551], ["Ti", 0.3504, 0.2059, 0.3334], ["O", 0.7521, 0.331, 0.5868], ["O", 0.9151, 0.3188, 0.242], ["O", 0.4824, 0.5911, 0.4144], ["O", 0.7926, 0.7264, 0.4811], ["O", 0.7856, 0.7703, 0.6714], ["Sr", 0.9161, 0.5484, 0.248], ["Sr", 0.1766, 0.1586, 0.6894], ["O", 0.327, 0.1871, 0.7582], ["Ti", 0.8344, 0.595, 0.4637], ["Sr", 0.1934, 0.9094, 0.2588], ["O", 0.8384, 0.0561, 0.8365], ["O", 0.3085, 0.4806, 0.3199], ["O", 0.8449, 0.0204, 0.274], ["Sr", 0.0849, 0.4389, 0.7363], ["O", 0.2992, 0.4109, 0.7261], ["O", 0.1672, 0.0824, 0.3253], ["O", 0.99, 0.1511, 0.7433], ["Sr", 0.6542, 0.1202, 0.8384], ["Sr", 0.6037, 0.5373, 0.3339], ["O", 0.1974, 0.1115, 0.4671], ["O", 0.627, 0.7098, 0.2637], ["O", 0.3018, 0.6138, 0.7966], ["Sr", 0.7276, 0.505, 0.8344], ["Ti", 0.4487, 0.7337, 0.5992], ["O", 0.5229, 0.274, 0.6465], ["Sr", 0.6557, 0.7836, 0.8387], ["Sr", 0.8677, 0.7061, 0.5885], ["Sr", 0.3586, 0.2183, 0.8539], ["O", 0.3248, 0.5414, 0.5857], ["Ti", 0.3032, 0.4708, 0.3901], ["Sr", 0.0191, 0.9273, 0.4005], ["O", 0.3966, 0.3264, 0.3865], ["O", 0.8389, 0.2436, 0.3602], ["O", 0.7584, 0.6851, 0.9015], ["Sr", 0.0379, 0.2424, 0.3087], ["Ti", 0.173, 0.8003, 0.707], ["O", 0.8514, 0.7544, 0.7914], ["O", 0.0052, 0.7055, 0.6665], ["O", 0.7582, 0.5247, 0.7258], ["Ti", 0.4289, 0.9417, 0.3764], ["H", 0.4625, 0.9775, 0.2028], ["H", 0.3762, 0.3724, 0.2656], ["H", 0.173, 0.6473, 0.1976], ["H", 0.9319, 0.281, 0.2103], ["H", 0.6871, 0.6258, 0.9264], ["H", 0.6326, 0.3038, 0.9286], ["H", 0.9813, 0.7652, 0.8957], ["H", 0.5449, 0.8858, 0.9265]]}, "definitions": "The barrier for holes is the channel's valence edge less the insulator's, and that for electrons is the insulator's conduction edge less the channel's. By our own rule, the glass's valence edge passes over one filled level for every 20 anions, which in oxides usually puts it 0.2 to 0.7 eV under the highest, and with nitrogen can put it further. Its conduction edge passes over up to as many empty levels that are spread over fewer than ten atoms.", "run_times": ["r²SCAN and HSE06 on the channel in our DFT code, 2 runs (3 to 12 atoms): 22 to 28 s each on 16 vCPUs (AMD EPYC, Intel Xeon).", "melt, quench and vibrations of the glass with PET-MAD, 6 runs (105 atoms): 3,037 to 3,179 s each on 4 vCPUs (AMD EPYC).", "r²SCAN relaxation of the glass in our DFT code, 6 runs (105 atoms): 158 to 1,038 s each on 16 vCPUs (AMD EPYC, Intel Xeon).", "levels of the glass in our DFT code, once with HSE06 and twice with dielectric-dependent PBE0, 6 runs (105 atoms): 430 to 1,844 s each on 16 vCPUs (AMD EPYC, Intel Xeon).", "melt and quench of the film with PET-MAD, 16 runs (127 atoms): 1,414 to 2,764 s each on 4 vCPUs (AMD EPYC, Intel Xeon).", "relaxation of the sheet on the film with PET-MAD and D3, 16 runs (163 atoms): 468 to 763 s each on 4 vCPUs (AMD EPYC).", "r²SCAN+rVV10 relaxation of the stack in our DFT code, 16 runs (163 atoms): 71 to 188 s each on 16 vCPUs (AMD EPYC, Intel Xeon)."]}